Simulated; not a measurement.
{"formula": "Ni6ZnSb", "space_group": "P-6m2", "property": "magnetic moments under pressure", "method": {"name": "r²SCAN, from cells of slightly less and more volume with the shape and atoms relaxed, at 0 K", "program": "dft", "known_error": "In our tests of r²SCAN on three strongly magnetic metals, the net moment's fall with pressure was within 12% of the measured one in two of them, but three times too small in YFe₂, and in 29 crystals whose d ln m/d ln V was 1 or more, another meta-GGA found no magnetic order in half, and typically differed by a factor of two in the rest."}, "notes": ["The values leave out spin–orbit coupling."], "caution": "The crystal's structure or ground state is in some doubt; see the notes after the results.", "values": {"log_moment_slope_with_log_volume": 4.52, "hydrostatic_bulk_modulus_GPa": 186}, "structure": {"cell": {"a": 5.14, "c": 4.123}, "sites": [["Ni", "3j", 0.5075, 0.4925, 0], ["Ni", "3k", 0.8315, 0.1685, 0.5], ["Zn", "1a", 0, 0, 0], ["Sb", "1d", "1/3", "2/3", 0.5]], "relaxed_in": "r²SCAN", "starting_structure": "a calculated one from the Open Quantum Materials Database"}, "ground_state": {"method": "r²SCAN", "program": "dft", "energy_above_hull_meV_per_atom": 24, "magnetic_order": "antiferromagnetic", "kind_of_order_is_decided_in_this_method": false}, "notes_on_the_results": {"notes": ["With 2% less and more volume (steps of 0.02 in ln V), and the shape and atoms relaxed, in the same magnetic order, the pressure changes by +3.91 and −3.54 GPa, which is a bulk modulus of 186 GPa. Each 1% of volume changes a by 0.35% and c by 0.30%.", "The integral of the spin density's size, which is 0.25 μB per atom, changes by −9.39% when squeezed and by +8.70% when stretched, so d ln m/d ln V is 4.52.", "The remaining notes are on the crystal's structure and ground state.", "The magnetic order is undecided, since the lowest states are too close to rank with confidence. DFT often gives a metal weak moments that the real one lacks, so this one's may not be real."]}, "run_times": {"this_property": ["r²SCAN relaxation in a fixed cell, 6 runs (16 atoms, 448 k-points, spin-polarised): from 39 s (1 step) to 78 s (4 steps) on 16 vCPUs (AMD EPYC), summing to 6.0 min."]}}